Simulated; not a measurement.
{"formula": "KCu3S2", "space_group": "C2/m", "property": "relaxed structure and ground state", "method": {"name": "revPBE+D3", "program": "dft", "in_general": "The crystal is relaxed with density functional theory in a plane-wave PAW code, using revPBE+D3, with spin. That is revPBE, a GGA functional, with the D3(BJ) correction for dispersion forces. DFT starts from a learned potential's guess (PET-MAD or PET-OMat) where that lies near the starting structure, and from the starting structure too where the guess goes far. A few collinear magnetic orders are tried wherever a moment survives, and the relaxation keeps the starting symmetry unless such an order lowers it. All this is at 0 K, for perfectly ordered crystals, without zero-point energy, spin–orbit coupling or a Hubbard U."}, "values": {"volume_Å3_per_atom": 16.73, "density_g_per_cm3": 4.86, "formation_energy_eV_per_atom": -0.447, "band_gap_eV": 0.59, "least_direct_gap_eV": 0.65, "magnetic_order": "none"}, "structure": {"cell": {"a": 14.277, "b": 3.792, "c": 8.048, "beta": 112.9}, "sites": [["K", "4i", 0.1378, 0, 0.0448], ["Cu", "4i", 0.0601, 0, 0.4061], ["Cu", "4i", 0.3108, 0, 0.5748], ["Cu", "4i", 0.4085, 0, 0.3583], ["S", "4i", 0.1938, 0, 0.6932], ["S", "4i", 0.4778, 0, 0.7731]], "relaxed_in": "revPBE+D3", "starting_structure": "a measured one from the Crystallography Open Database", "before_relaxation": {"space_group": "C2/m", "cell": {"a": 14.773, "b": 3.946, "c": 8.182, "beta": 113.5}, "sites": [["K", "4i", 0.1346, 0, 0.0433], ["Cu", "4i", 0.0606, 0, 0.4021], ["Cu", "4i", 0.3116, 0, 0.5735], ["Cu", "4i", 0.4036, 0, 0.3564], ["S", "4i", 0.1953, 0, 0.6847], ["S", "4i", 0.4796, 0, 0.7605]]}}, "measured": ["Measured at an unlisted temperature: a = 14.773 Å, b = 3.946 Å, c = 8.182 Å and β = 113.50° (Zeitschrift für Naturforschung B 32, 11, 1977; COD 7221193). The relaxed volume is 8.2% smaller. In the measured cell, the relaxed fractional coordinates put every atom within 0.12 Å of its measured place."], "notes_on_the_results": {"notes": ["Relaxed KCu₃S₂: space group C2/m, 12 atoms in the primitive cell, 16.73 Å³ per atom, 4.86 g/cm³", "Neighbours: K has 7 S at 3.12 to 3.23 Å. Cu1 has 3 S (2 at 2.32 and 1 at 2.36 Å) and 7 Cu at 2.59 to 2.79 Å. Cu2 has 2 S at 2.22 and 2.30 Å (117° apart) and 5 Cu (2 at 2.54, 2 at 2.61 and 1 at 2.62 Å) [2 more S at 2.85 Å]. Cu3 has 3 S (1 at 2.26 and 2 at 2.33 Å) and 6 Cu at 2.59 to 2.79 Å [1 more S at 3.09 Å]. S1 has 4 Cu (1 at 2.22, 2 at 2.33 and 1 at 2.36 Å) and 3 K (2 at 3.14 and 1 at 3.23 Å). S2 has 4 Cu (1 at 2.26, 1 at 2.30 and 2 at 2.32 Å) and 4 K (2 at 3.12 and 2 at 3.22 Å) [SCu₄K₄ square antiprism]. The shortest K–Cu distance is 3.43 Å and K–K 3.71 Å.", "Formation energy: −0.447 eV per atom, from bcc K (space group Im-3m), fcc Cu (space group Fm-3m) and orthorhombic S₈ (space group Fddd).", "Magnetism: no moments survive from a start with parallel spins.", "Band gap (revPBE+D3): 0.59 eV, indirect, from the zone-boundary point k = (1, 0, −0.5) to Γ. The least direct gap is 0.65 eV, at Γ. Here k is in the reciprocal axes of the conventional cell."]}, "run_times": {"this_calculation": ["revPBE+D3 single point, 3 runs (12 atoms): from 17 s (48 k-points, spin-polarised) to 28 s (288 k-points) on 4 vCPUs (AMD EPYC), summing to 62 s.", "revPBE+D3 relaxation (12 atoms, 96 k-points, 7 steps): 6 s on 16 vCPUs (AMD EPYC).", "revPBE+D3 single point with band energies (12 atoms, 108 k-points, bands at 183 k-points): 13 s on 16 vCPUs (Intel Xeon).", "revPBE+D3 single point with band energies (12 atoms, 108 k-points, bands at 21 k-points): 14 s on 4 vCPUs (Intel Xeon).", "s-dftd3, D3 dispersion energies at several volumes (12 atoms): 1 s on 4 vCPUs (Intel Xeon).", "Together these used 10 vCPU-minutes."]}}